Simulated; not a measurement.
{"formula": "K2ZrGe2O6", "space_group": "C2/m", "property": "Bader charges", "method": {"name": "r²SCAN, with Bader's analysis of the density", "program": "our DFT code", "known_error": "In our tests on over 100 crystals, our DFT code's and VASP's mean charges of an element differed by 0.01 e in the median, and by about 0.3 e at most, in perchlorates, where our DFT code's match a calculation with all the electrons."}, "notes": ["A Bader charge is not an oxidation state: in a salt it's usually smaller, and in an alloy it also counts how the atoms share the space.", "Our own script averages the atoms' charges, and gives any maximum of the density on a bond between two like atoms of a non-metal or metalloid to those atoms.", "The remaining notes are on the crystal's structure and ground state.", "The gap in r²SCAN is typically 20 to 30% too narrow, by our tests."], "values": {"mean_charges_e": {"K": 0.86, "Zr": 2.74, "Ge": 1.82, "O": -1.35}, "mean_basin_volumes_Å3": {"K": 18.6, "Zr": 10.1, "Ge": 11.3, "O": 16.1}}, "structure": {"cell": {"a": 9.901, "b": 5.806, "c": 6.822, "beta": 121.72}, "sites": [["K", "4i", 0.209, 0, 0.6863], ["Zr", "2a", 0, 0, 0], ["Ge", "4i", 0.4519, 0, 0.2972], ["O", "4i", 0.2436, 0, 0.1324], ["O", "8j", 0.0283, 0.2521, 0.2401]], "relaxed_in": "r²SCAN", "starting_structure": "a calculated one from the Alexandria database"}, "ground_state": {"method": "r²SCAN", "program": "our DFT code", "energy_above_hull_meV_per_atom": 15, "magnetic_order": "none"}, "run_times": {"this_property": ["Our DFT code, r²SCAN single point with Bader charges (11 atoms, 240 k-points): 24 s on 4 vCPUs (Intel Xeon)."]}}